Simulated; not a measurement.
{"step": "Mo((CH3)3CNH)(NH)* → Mo((CH3)3CN)(NH)* + H*", "face": "β-Mo₂N(001)", "about": "Part of a network of reactions for the thermal atomic layer deposition of Mo2N on itself. The slab was cut from the crystal at rev-vdW-DF2's lattice (a = 4.244, c = 7.987 Å), and is 10.3 Å thick, with its lowest 67% of atoms held and Mo and N outermost. In rev-vdW-DF2 it had the lowest surface energy of 12 endings with the film's own formula, of 8 low-index faces that aren't polar, each in its smallest cell. In rev-vdW-DF2's tests of this slab with Cl, CO and an adatom, a finer k-mesh than the energies' moved an energy of adsorption by up to 0.03 eV (1.3%), a wider cell (where the site was the same) by 0.01 eV (0.4%), and more held layers by 0.01 eV (0.6%), where the percentages are of those energies' mean size. In rev-vdW-DF2 3.5% of the bulk crystal's phonon modes are imaginary, down to 125i cm⁻¹, so it may distort, though this slab didn't. By that functional's static energies this ending would take up more N wherever the film is stable, so a lone fragment here binds to a face that would probably be partly covered. Vibrations are taken on a rigid slab, so by the reduced mass the stretch of a bond to one of its N, other than H's, can be a quarter or more too low. The film is taken to be this form of the crystal, though it may grow in another, or be amorphous.", "method": "Plane-wave PAW DFT in our DFT code. rev-vdW-DF2 made the structures and vibrations, from starts that learned potentials proposed, and r²SCAN+rVV10, optB88-vdW and RPBE are single points on those structures. optB88-vdW is close kin to rev-vdW-DF2, so their agreement shows little, and RPBE has no dispersion, so it binds large fragments too weakly. A star marks what is adsorbed. Each fragment is alone in its cell on a clean face, where a film that grows is crowded and rough. Energies are electronic, with no zero-point energy unless they say so. The slab is Mo72N36, with its lowest 72 atoms held, in a cell of 1.08 nm² by 30 Å, with a dipole correction. Its k-mesh is 2×2 shifted for structures and 3×3 shifted for energies, which are extrapolated from a Gaussian smearing of 0.2 eV. Each energy had a search for lower electronic states. rev-vdW-DF2's also tested for a magnet, and the other methods have spin only where it found one. Wavenumbers are with the slab held still, so by the reduced mass the stretch of a bond to one of its atoms is too low, by up to about half where that atom is much the lighter. Reactants and products are each at their lowest found, and apart, from runs that aren't among those timed here. Atoms count as bonded within 1.22 times the sum of their covalent radii plus 0.1 Å, and hollows of different stacking aren't told apart.", "search": "The learned potential PET-MAD began 18 scans and 40 guesses with the bonds half made, and refined the lowest, which it also tried at 24 other places. Another learned potential climbed from 32 copies of the lowest tops. DFT tried 4 of the lowest paths, and a lower one may exist. Moves between sites and conformers are taken to be faster than the step. One calculator jumped between all these structures, which is the likely cause of any warning on its trajectory's energy.", "known_errors": ["Against 15 barriers of small molecules on Ru, Rh, Ir and NiAl, derived from measurements (three are those of functionals that match molecular beams, one of them RPBE), the mean absolute error was 0.41 eV (46% of the mean size) in rev-vdW-DF2, 0.50 (55%) in r²SCAN+rVV10, 0.35 (39%) in optB88-vdW and 0.16 (18%) in RPBE. On average rev-vdW-DF2 put the 7 from the gas 0.56 eV (77%) too low, the 5 splittings on the surface 0.29 eV (31%) too low and the 3 recombinations 0.28 eV (22%) too high. In rev-vdW-DF2, 29 differences between them of over 0.2 eV (0.87 on average) were 58% off, and 86% had the right sign. So rev-vdW-DF2 missed our pass mark (0.2 eV and 25%, with differences under 50% off and 85% right in sign). RPBE met it. Trends between faces are barely tested. No measured case had a halogen, a precursor or a large ligand, or was on Mo or a silicide.", "In all 26 whole reactions that were checked against tabulated enthalpies (of metal halides, carbonyls and RuO₄), all four methods put the way from the gaseous precursor to the film too far uphill, by a mean 1.6 to 1.9 eV a molecule (47% to 57% of the mean size). Their spread doesn't show this error, and how it's shared among the steps is unknown.", "A random 162 steps were searched again on PET-MAD alone, about three times as hard and from another seed. In rev-vdW-DF2 its top was over 0.1 eV lower (about 14% of a typical barrier) in 24, and that much higher in 11. Only 10 of the lower ones were converged saddles that lead to the products, and those were at most 0.5 eV lower.", "As a test of the program alone, VASP made r²SCAN+rVV10 single points on the same structures for 1099 steps of smaller fragments without spin. Its barriers differed from our DFT code's by a mean 0.004 eV (0.6% of their mean size), and by at most 0.03."], "outcome": "The top is a saddle that was converged on DFT's forces, with a negative curvature along its mode. DFT relaxations from its two sides gave the structures before and after it. Those could stop at 0.05 eV/Å, so either may be a shelf and no true minimum.", "top_above_the_reactants_eV": {"rev-vdW-DF2": 0.75, "r²SCAN+rVV10": 0.81, "optB88-vdW": 0.79, "RPBE": 0.76, "range": "0.06 eV, 8% of their mean size (0.06 eV without RPBE)"}, "reaction_energy_eV": {"rev-vdW-DF2": -0.45, "r²SCAN+rVV10": -0.43, "optB88-vdW": -0.4, "RPBE": -0.4, "range": "0.05 eV, 12% of their mean size (0.05 eV without RPBE)", "signs": "agree"}, "rates": {"about": "By transition-state theory, at kT/h over the highest in free energy of the top and the two sides, with no tunnelling, diffusion or count of equivalent paths. Where two fragments meet, a constant is per site, and is to be multiplied by both coverages. The adsorbate's atoms vibrate harmonically on a rigid slab, with imaginary modes and those under 50 cm⁻¹ raised to that, which understates the entropy of what is loosely bound.", "°C": [200, 300, 400], "forward": {"rev-vdW-DF2_zero_point_change_to_the_top_eV": -0.16, "rev-vdW-DF2_prefactor_over_the_top_at_300_°C_per_s": "8.5e+12", "log10_rate_constant_per_s": {"rev-vdW-DF2": [6.6, 7.8, 8.6], "r²SCAN+rVV10": [5.9, 7.2, 8.1], "optB88-vdW": [6.2, 7.4, 8.3], "RPBE": [6.5, 7.7, 8.5], "range": [0.7, 0.6, 0.5], "range_without_RPBE": [0.7, 0.6, 0.5]}}, "backward": {"rev-vdW-DF2_zero_point_change_to_the_top_eV": 0.04, "rev-vdW-DF2_prefactor_over_the_top_at_300_°C_per_s": "7.1e+12", "log10_rate_constant_per_s": {"rev-vdW-DF2": [-0.3, 2.0, 3.7], "r²SCAN+rVV10": [-0.8, 1.6, 3.3], "optB88-vdW": [-0.3, 2.0, 3.7], "RPBE": [0.1, 2.3, 3.9], "range": [0.9, 0.7, 0.6], "range_without_RPBE": [0.5, 0.4, 0.4]}}}, "in_rev-vdW-DF2": {"apart": {"Mo((CH3)3CNH)(NH)*": "Mo to 4 Mo; N to 1 Mo (×2)", "Mo((CH3)3CN)(NH)*": "Mo to 4 Mo; N to 1 Mo (×2)", "H*": "H to 4 Mo"}, "along_the_path": {"before": {"eV_against_the_top_on_the_structures_mesh": -0.74, "parting_N15–H16_Å": 1.03, "bonded": "Mo to 4 Mo; N to 1 Mo (×2)"}, "top": {"eV_against_the_top_on_the_structures_mesh": 0.0, "parting_N15–H16_Å": 1.45, "bonded": "Mo to 4 Mo; N to 1 Mo (×2)"}, "after": {"eV_against_the_top_on_the_structures_mesh": -1.08, "parting_N15–H16_Å": 2.8, "bonded": "Mo to 4 Mo; N to 1 Mo (×2); H to 1 Mo"}}, "at_the_top": {"bonds_to_the_slab_Å": {"Mo1–Mo(s)": [2.67, 2.72, 2.75, 2.87], "N15–Mo(s)": [2.13], "N17–Mo(s)": [2.09]}, "own_bonds_Å": {"C2–C6": 1.54, "C6–C7": 1.54, "C6–C11": 1.54, "Mo1–N15": 1.98, "C6–N15": 1.47, "Mo1–H16": 1.82, "Mo1–N17": 1.88}, "bader_charge_e": -0.72, "bader_charges_e": {"Mo1": 0.86, "C2": 0.02, "C6": 0.37, "C7": 0.01, "C11": 0.0, "N15": -1.07, "N17": -1.2}, "work_function_eV": {"clean": 4.15, "with_it": 3.37}, "d_band_centre_of_the_bonded_atoms_when_clean_eV": -0.3, "largest_move_of_a_slab_atom_Å": 0.14, "wavenumbers_cm-1": "1239i 48 70 77 115 136 177 206 212 226 244 278 285 320 354 381 394 488 496 526 585 658 734 759 781 881 898 928 980 991 1013 1162 1193 1197 1302 1322 1355 1407 1419 1426 1430 1444 1453 1640 2795 2864 2924 2965 2972 2990 3003 3011 3019 3431", "structure_Å": "Mo1 0.00 0.00 1.58; C2 1.87 3.36 3.07; H3 0.78 3.53 3.12; H4 2.27 3.88 2.17; H5 2.35 3.81 3.95; C6 2.19 1.86 2.99; C7 1.71 1.16 4.27; H8 2.22 1.56 5.16; H9 0.62 1.31 4.40; H10 1.92 0.08 4.21; C11 3.70 1.66 2.82; H12 4.26 2.02 3.70; H13 3.95 0.59 2.67; H14 4.06 2.26 1.96; N15 1.46 1.31 1.85; H16 1.82 -0.09 1.69; N17 -1.36 -1.27 1.85; H18 -1.95 -1.78 2.51; Mo(s) 1.55 1.57 -0.26; Mo(s) -1.49 -1.44 -0.23; Mo(s) 1.43 -1.37 -0.21; Mo(s) -1.38 1.48 -0.23"}}, "doubts": ["Some of these results are doubtful; see the notes after them."], "notes_on_the_results": {"doubts": ["Mo((CH3)3CN)(NH)* had the program's warning on its electronic state: density in vacuum."]}, "run_times": ["a search for a fragment's poses with the learned potential PET-MAD (126 atoms): 1,979 s on 16 vCPUs (Intel Xeon).", "a search for a step's saddles with the learned potential PET-MAD (126 atoms): 1,169 s on 16 vCPUs (AMD EPYC).", "rev-vdW-DF2 search for a saddle and its ends in our DFT code, with the learned potential PET-MAD choosing the steps, 2 runs (126 atoms): 1,468 to 2,190 s each on 16 vCPUs (AMD EPYC, Intel Xeon).", "rev-vdW-DF2 relaxation of a slab in our DFT code (108 atoms): 56 s on 16 vCPUs (AMD EPYC).", "rev-vdW-DF2 single point on a slab in our DFT code, with a search for lower electronic states, 3 runs (108 to 126 atoms): 44 to 862 s each on 16 vCPUs (AMD EPYC, Intel Xeon).", "r²SCAN+rVV10 single point on a slab in our DFT code, with a search for lower electronic states, 2 runs (108 to 126 atoms): 206 to 300 s each on 16 vCPUs (AMD EPYC).", "optB88-vdW single point on a slab in our DFT code, with a search for lower electronic states, 2 runs (108 to 126 atoms): 107 to 316 s each on 16 vCPUs (Intel Xeon).", "RPBE single point on a slab in our DFT code, with a search for lower electronic states, 2 runs (108 to 126 atoms): 61 to 81 s each on 16 vCPUs (AMD EPYC).", "searches for saddles and their ends with a learned potential, and not DFT (126 atoms): 22 s on one shared H100.", "rev-vdW-DF2 force constants of an adsorbate by finite differences in our DFT code, 3 runs (126 atoms): 1,082 to 1,537 s each on 16 vCPUs (AMD EPYC, Intel Xeon)."]}